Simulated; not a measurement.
{"formula": "C13H22O", "space_group": "P2_1", "property": "effective masses", "method": {"name": "r²SCAN+rVV10 without spin–orbit coupling or phonons, as the bare bands' conductivity masses, averaged over each edge's carriers at 300 K", "program": "The DFT code and BoltzTraP2 26.3.1"}, "notes": ["A carrier's mass is the harmonic mean over directions.", "The distance to the next band is the least at one k-point, among the states within 0.1 eV of the edge.", "A density-of-states mass gives the effective density of states at 300 K, and can lie under the conductivity mass where a band isn't parabolic.", "Values are capped at 50 mₑ. A heavier mass is only rough, and the interpolation's noise can make it far too light.", "Coordinates of k are in the reciprocal axes of the conventional cell.", "The remaining notes are on the crystal's structure and ground state.", "In a crystal of molecules, the gap in r²SCAN+rVV10 was typically 35 to 45% narrower than by G₀W₀ in our tests."], "structure": {"cell": {"a": 7.165, "b": 6.105, "c": 13.088, "beta": 104.73}, "sites": [["C", "2a", 0.0114, 0, 0.2902], ["C", "2a", 0.0002, 0.0613, 0.859], ["C", "2a", 0.0575, 0.7566, 0.3125], ["C", "2a", 0.0915, 0.115, 0.7662], ["C", "2a", 0.0744, 0.7051, 0.4286], ["C", "2a", 0.1994, 0.6739, 0.1673], ["C", "2a", 0.2461, 0.683, 0.2875], ["C", "2a", 0.2529, 0.8133, 0.501], ["C", "2a", 0.2869, 0.5491, 0.002], ["C", "2a", 0.3535, 0.5635, 0.1221], ["C", "2a", 0.4171, 0.3392, 0.1703], ["C", "2a", 0.4215, 0.8106, 0.3479], ["C", "2a", 0.4371, 0.8041, 0.4652], ["H", "2a", 0.0041, 0.5401, 0.7928], ["H", "2a", -0.0192, 0.8844, 0.8638], ["H", "2a", 0.0547, 0.2585, 0.5479], ["H", "2a", 0.1208, 0.9641, 0.7279], ["H", "2a", 0.0915, 0.1121, 0.9355], ["H", "2a", 0.1203, 0.1092, 0.3379], ["H", "2a", 0.0864, 0.5275, 0.4394], ["H", "2a", 0.1266, 0.5377, 0.6922], ["H", "2a", 0.1573, 0.448, 0.9775], ["H", "2a", 0.1828, 0.8419, 0.136], ["H", "2a", 0.2286, 0.2016, 0.7931], ["H", "2a", 0.2277, 0.9897, 0.5069], ["H", "2a", 0.2974, 0.2222, 0.1535], ["H", "2a", 0.2525, 0.7112, 0.9668], ["H", "2a", 0.2665, 0.5129, 0.3154], ["H", "2a", 0.2838, 0.7491, 0.5815], ["H", "2a", 0.398, 0.476, 0.9689], ["H", "2a", 0.4098, 0.9843, 0.325], ["H", "2a", 0.4736, 0.3474, 0.256], ["H", "2a", 0.4429, 0.2493, 0.6651], ["H", "2a", 0.4804, 0.671, 0.1417], ["H", "2a", 0.5303, 0.2723, 0.1372], ["O", "2a", 0.4058, 0.3033, 0.4705]], "relaxed_in": "r²SCAN+rVV10", "starting_structure": "a measured one from the Crystallography Open Database"}, "values": {"electron_mass_mₑ": 11, "electron_masses_by_direction_mₑ": {"along b": 3.6, "at 5° from a": "over 50", "at 5° from the normal to the ab plane": "over 50"}, "electron_density_of_states_mass_mₑ": 9.3, "effective_density_of_conduction_states_at_300_K_per_cm3": 7.2e+20, "conduction_bottom_at": "near k = (0.43, 0, −0.17)", "distance_to_the_next_conduction_band_eV": 0.33, "hole_mass_mₑ": 8.8, "hole_masses_by_direction_mₑ": {"along a": 3.5, "along b": 18, "normal to the ab plane": "over 50"}, "hole_density_of_states_mass_mₑ": 9.8, "effective_density_of_valence_states_at_300_K_per_cm3": 7.7e+20, "valence_top_at": "near k = (0.43, 0, −0.17)", "distance_to_the_next_valence_band_eV": 0.0}, "ground_state": {"method": "r²SCAN+rVV10", "program": "dft", "energy_above_hull_meV_per_atom": 78, "magnetic_order": "none"}, "notes_on_the_results": {"notes": ["Electrons, whose edge lies at a point near k = (0.43, 0, −0.17): 3.60 mₑ along b, 280 at 5° from a and 790 at 5° from the normal to the ab plane, with a harmonic mean of 10.6. Their density-of-states mass, with all bands and valleys, is 9.35 mₑ. At the edge's own wavevector, the next band lies 0.58 eV higher. Among the states within 0.1 eV of the edge, that vertical distance falls to about 0.33 eV.", "Holes, whose edge lies at a point near k = (0.43, 0, −0.17): 3.52 mₑ along a, 18.0 along b and 480 normal to the ab plane, with a harmonic mean of 8.78. Their density-of-states mass, with all bands and valleys, is 9.77 mₑ. At the edge's own wavevector, the next band lies 0.09 eV lower. Among the states within 0.1 eV of the edge, that vertical distance falls to zero.", "The remaining notes are on the crystal's structure and ground state.", "Its volume ends 9% smaller than in the measured structure from which it began. The calculation leaves out thermal and zero-point expansion."], "on_the_method": {"known_error": "We have no test on crystals of molecules or on bands as narrow as its electrons' and holes', whose masses depend strongly on the functional, and whose real carriers often hop as small polarons."}}, "run_times": {"this_property": ["r²SCAN+rVV10 single point with band energies, 6 runs (72 atoms, 18 k-points): from 7 s (bands at 1 k-point) to 1.8 min (bands at 320 k-points) on 16 vCPUs, summing to 6.1 min.", "BoltzTraP2, band interpolation and Boltzmann transport (72 atoms, 4 bands, 486 irreducible k-points): 4 s on 4 vCPUs (AMD EPYC).", "Together these used 97 vCPU-minutes."]}}